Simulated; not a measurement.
{"material": "amorphous Ti₅₃Hf₂₇Mg₂₀ oxide", "family": "amorphous high-κ oxides", "design": {"base": "Ti", "second": "Hf", "second_percent": 27, "third": "Mg", "third_percent": 20, "fourth": null, "fourth_percent": 0, "nitrogen": 0}, "nominal_atomic_percent": {"Hf": 9.64, "Mg": 7.14, "O": 64.29, "Ti": 18.93}, "method": "One cell of this glass, which learned potentials quenched from the melt and DFT then relaxed. One cell's values scatter about the glass's. Springs kept the hot anions from pairing. So fast a quench leaves more disorder than a real glass has, and the composition may really crystallise or unmix. VASP then calculated the cells in r²SCAN+rVV10 at one k-point, without spin. A cell counts as relaxed if no force is over 0.15 eV/Å. A learned potential proposes how the ions follow a strain or a field, and directions in which it slides are pinned. That can leave one cell's modulus a fifth too high. The moduli are Voigt's averages, an upper bound. Neighbours are counted within 1.32 times the cation's usual distance to its three nearest anions, and their means are over the cations. The mean bond length averages each kind of bond's median. The formation energy is from the elements' crystals and molecules, whose runs had their own cutoff and k-meshes, with no correction. The electrons' responses are plain r²SCAN's. The spectrum is of independent electrons on a finer mesh, with the empty bands raised by HSE06's shift. Tauc's line is fitted where α is 30,000 to 200,000 per cm, and no gap is given where it ends well below the cells' lowest transitions. The index is at 633 nm, from ε∞ in a finite field, with that spectrum's dispersion.", "check_against_measurements": {"summary": "Against measurements on dense films and bulk glasses of oxides and oxynitrides, this method's mean error, and its root-mean-square error in a change, were: density 1% low and 5% (45 cases); Young's modulus 18% low and 21% (29 cases); index 1% high and 3% (34 cases); dielectric constant κ 3% low and 37% (76 cases); Tauc gap 13% low and 23% (31 cases, and 1 with no value). Over amorphous materials of all sorts, they were 1% high and 2% for 50 bond lengths, and 1% high and 13% for 53 coordination numbers. No formation energy or thermal conductivity was compared.", "properties": {"density": {"bar": "met", "least_change_taken_as_resolved": "12%"}, "Young's modulus": {"bar": "missed, with an error in a change of 21% (23% among films), against a bar of 11% and 64% for predicting no change", "least_change_taken_as_resolved": "26%"}, "refractive index": {"bar": "missed, with an error in a change of 4.1% among films, against a bar of 3.5% and 19% for predicting no change", "least_change_taken_as_resolved": "7%"}, "dielectric constant κ": {"bar": "missed, with an error in a change of 37% (45% among films), against a bar of 15% and 90% for predicting no change", "least_change_taken_as_resolved": "57%"}, "Tauc gap": {"bar": "missed, with an error in a change of 23%, against a bar of 9% and 39% for predicting no change", "least_change_taken_as_resolved": "26%"}, "mean bond length": {"bar": "missed, with an error in a change of 2.7% among films, against a bar of 2% and 22% for predicting no change", "least_change_taken_as_resolved": "4%"}, "mean coordination number": {"bar": "missed, with an error in a change of 13% (15% among films), against a bar of 10% and 69% for predicting no change", "least_change_taken_as_resolved": "17%"}}}, "atoms_in_the_cell": {"Hf": 10, "Mg": 7, "O": 65, "Ti": 19}, "density_g_per_cm3": 5.434, "youngs_modulus_gpa": 123.818, "mean_coordination": 5.694, "mean_bond_length_angstrom": 2.007, "formation_energy_ev_per_atom": -3.376, "static_dielectric_constant": 20.637, "refractive_index": 2.173, "tauc_gap_ev": 4.244, "bulk_modulus_gpa": 116.188, "shear_modulus_gpa": 46.816, "electronic_dielectric_constant": 4.502, "hse06_gap_between_levels_at_gamma_ev": 4.147, "failures": [], "structure_from_the_learned_potential": {"cubic_cell_side_angstrom": 10.622, "positions_angstrom": {"Hf": [[9.875, 9.135, 6.303], [6.858, 0.291, 5.572], [3.816, 1.506, 8.939], [1.216, 10.147, 3.626], [1.017, 1.371, 6.707], [9.442, 1.483, 4.067], [8.204, 2.923, 7.156], [8.427, 7.029, 1.072], [8.291, 5.015, 3.699], [1.964, 2.198, 1.63]], "Mg": [[1.011, 6.807, 4.682], [8.902, 8.714, 3.526], [4.673, 9.252, 8.441], [5.985, 1.589, 2.495], [2.986, 2.221, 4.42], [10.389, 4.807, 9.127], [9.2, 10.09, 1.057]], "O": [[0.638, 8.357, 9.583], [4.848, 6.992, 4.572], [0.094, 8.459, 4.541], [8.336, 6.889, 3.185], [9.086, 3.532, 10.097], [10.566, 0.097, 10.214], [10.034, 6.408, 10.301], [0.235, 2.381, 0.649], [10.131, 8.024, 1.68], [5.307, 10.616, 1.478], [0.84, 1.58, 3.242], [7.683, 4.065, 5.442], [10.028, 7.341, 7.28], [8.209, 1.174, 0.399], [8.881, 9.429, 8.074], [8.174, 5.01, 1.495], [0.006, 0.215, 5.29], [0.924, 9.928, 7.399], [5.14, 5.255, 10.293], [6.305, 4.634, 3.399], [9.506, 4.583, 7.39], [0.442, 4.873, 1.65], [2.502, 3.595, 3.037], [2.91, 0.546, 2.623], [10.09, 5.504, 4.665], [8.156, 9.351, 5.277], [7.426, 1.103, 3.743], [8.588, 1.332, 6.004], [4.204, 5.657, 2.216], [2.775, 8.733, 4.327], [2.347, 6.38, 0.296], [6.459, 10.014, 7.513], [4.294, 8.439, 1.819], [7.721, 6.463, 9.41], [3.956, 0.226, 7.375], [10.58, 2.841, 5.475], [7.609, 9.082, 1.971], [4.495, 4.637, 5.898], [8.497, 8.745, 10.302], [1.765, 9.2, 1.526], [1.75, 5.472, 6.049], [2.765, 3.878, 0.517], [9.18, 3.232, 2.981], [6.411, 6.426, 7.113], [2.451, 2.817, 6.329], [1.805, 1.273, 8.656], [2.036, 6.602, 3.063], [5.99, 9.114, 9.92], [10.215, 2.2, 8.017], [4.9, 2.423, 3.989], [3.839, 3.422, 8.586], [2.406, 0.484, 5.218], [6.886, 3.791, 8.651], [6.365, 6.898, 1.264], [1.716, 4.775, 8.632], [5.719, 1.248, 9.637], [6.23, 2.224, 6.355], [8.037, 1.391, 8.666], [3.189, 1.283, 0.296], [5.135, 10.183, 4.811], [4.046, 5.887, 8.086], [6.181, 3.146, 1.068], [3.14, 9.707, 9.763], [9.826, 10.419, 2.898], [4.08, 8.27, 6.838]], "Ti": [[3.19, 5.1, 9.795], [4.811, 6.599, 6.411], [9.369, 7.671, 8.951], [7.415, 10.154, 8.981], [2.365, 5.093, 2.001], [1.385, 10.082, 9.176], [0.961, 7.697, 0.641], [3.478, 10.195, 1.159], [9.759, 1.705, 9.746], [3.71, 9.827, 5.748], [6.04, 8.888, 1.136], [2.97, 4.384, 7.123], [9.7, 3.812, 1.286], [3.73, 7.446, 3.275], [0.088, 4.565, 6.025], [6.308, 5.541, 8.806], [6.976, 2.398, 10.186], [5.787, 3.537, 5.077], [5.832, 5.107, 1.578]]}}, "structure_relaxed_by_dft": {"cubic_cell_side_angstrom": 10.606, "positions_angstrom": {"Hf": [[9.851, 9.121, 6.285], [6.831, 0.291, 5.556], [3.797, 1.505, 8.932], [1.208, 10.118, 3.618], [1.014, 1.361, 6.694], [9.423, 1.475, 4.06], [8.214, 2.912, 7.14], [8.416, 7.014, 1.071], [8.289, 4.989, 3.701], [1.954, 2.2, 1.636]], "Mg": [[1.017, 6.793, 4.671], [8.882, 8.689, 3.516], [4.661, 9.244, 8.428], [5.968, 1.594, 2.482], [2.977, 2.2, 4.405], [10.385, 4.83, 9.108], [9.185, 10.084, 1.055]], "O": [[0.63, 8.355, 9.583], [4.839, 6.973, 4.572], [0.09, 8.439, 4.533], [8.323, 6.862, 3.173], [9.108, 3.541, 10.058], [10.546, 0.102, 10.199], [10.032, 6.405, 10.3], [0.222, 2.367, 0.667], [10.109, 8.03, 1.683], [5.303, 10.606, 1.472], [0.84, 1.571, 3.244], [7.675, 4.045, 5.437], [10.014, 7.33, 7.278], [8.197, 1.194, 0.404], [8.871, 9.431, 8.059], [8.142, 4.993, 1.482], [10.604, 0.212, 5.286], [0.934, 9.902, 7.384], [5.135, 5.265, 10.263], [6.297, 4.612, 3.385], [9.515, 4.566, 7.373], [0.443, 4.863, 1.658], [2.507, 3.592, 3.045], [2.916, 0.56, 2.63], [10.085, 5.485, 4.661], [8.133, 9.338, 5.264], [7.401, 1.116, 3.734], [8.564, 1.312, 5.993], [4.201, 5.661, 2.212], [2.759, 8.709, 4.326], [2.348, 6.373, 0.294], [6.436, 10.002, 7.492], [4.289, 8.437, 1.826], [7.729, 6.449, 9.412], [3.934, 0.231, 7.365], [10.553, 2.821, 5.468], [7.601, 9.063, 1.97], [4.512, 4.62, 5.904], [8.479, 8.74, 10.288], [1.762, 9.188, 1.536], [1.771, 5.465, 6.027], [2.763, 3.869, 0.521], [9.166, 3.226, 2.975], [6.411, 6.43, 7.117], [2.431, 2.817, 6.313], [1.79, 1.276, 8.651], [2.024, 6.607, 3.04], [5.979, 9.099, 9.897], [10.181, 2.172, 7.988], [4.889, 2.409, 3.982], [3.833, 3.425, 8.574], [2.391, 0.481, 5.209], [6.89, 3.781, 8.64], [6.351, 6.892, 1.254], [1.714, 4.776, 8.621], [5.703, 1.231, 9.607], [6.219, 2.211, 6.353], [8.02, 1.388, 8.653], [3.176, 1.283, 0.299], [5.105, 10.17, 4.798], [4.021, 5.892, 8.059], [6.153, 3.142, 1.055], [3.144, 9.705, 9.747], [9.807, 10.399, 2.896], [4.068, 8.26, 6.836]], "Ti": [[3.183, 5.094, 9.775], [4.805, 6.6, 6.415], [9.373, 7.682, 8.945], [7.392, 10.137, 8.96], [2.378, 5.084, 2.006], [1.386, 10.067, 9.158], [0.955, 7.674, 0.656], [3.472, 10.186, 1.171], [9.742, 1.704, 9.731], [3.685, 9.809, 5.739], [6.038, 8.874, 1.131], [2.991, 4.376, 7.101], [9.688, 3.806, 1.277], [3.727, 7.429, 3.268], [0.118, 4.545, 6.014], [6.317, 5.54, 8.798], [6.949, 2.395, 10.151], [5.788, 3.512, 5.066], [5.844, 5.094, 1.579]]}}, "run_times": ["melt and quench on the learned potential PET-MAD-S 1.6 (with VASP's single points, to correct its pressure), 6 runs (98 to 101 atoms): 5,715 to 6,112 s each on 4 vCPUs (AMD EPYC).", "r²SCAN+rVV10 relaxation in VASP, 6 runs (98 to 101 atoms): 290 to 2,368 s each on 16 vCPUs (AMD EPYC, Intel Xeon).", "r²SCAN response to a field in VASP, 4 runs (98 to 101 atoms): 852 to 1,739 s each on 16 vCPUs (AMD EPYC, Intel Xeon).", "r²SCAN+rVV10 force constants in VASP, 4 runs (98 to 101 atoms): 692 to 1,055 s each on 16 vCPUs (AMD EPYC, Intel Xeon).", "r²SCAN+rVV10 elastic constants in VASP, 6 runs (98 to 101 atoms): 1,073 to 1,873 s each on 16 vCPUs (AMD EPYC, Intel Xeon).", "HSE06 levels in VASP, 4 runs (98 to 101 atoms): 254 to 277 s each on 16 vCPUs (AMD EPYC).", "r²SCAN optical spectrum in VASP, 4 runs (98 to 101 atoms): 528 to 1,312 s each on 16 vCPUs (AMD EPYC, Intel Xeon)."]}